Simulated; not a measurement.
{"formula": "ScRh", "space_group": "Pm-3m", "property": "orbital make-up of the electronic states", "method": {"name": "r²SCAN, with Löwdin's projections of the states", "program": "our DFT code", "known_error": "In our tests on 61 crystals, our DFT code and VASP agreed within 0.05 eV on a centre and 1 point on a share nine times in ten, but another choice of orbitals often changes a share by 10 to 60% of itself, and typically moves a centre by 0.1 eV, or by 0.3 for an early metal's d and 0.7 for a metal's p."}, "notes": ["Our DFT code projects the states on free atoms' orbitals, made orthogonal by Löwdin's method, and our own script averages over energy, so counts and shares are approximate.", "A shell's centre is the mean energy of the middle 80% of its filled states, over all its element's atoms, and its marks are the means around their 10% and 90% points. Its count includes its share of the bonds, so a formally empty shell has one too.", "Energies are from the Fermi level, and states are counted down to −12 eV, or −17 for Sc 3d. A shell may have gaps between its marks, so its centre is a mean and needn't be a level. Weight in a distant band can pull a mark far out, and the centre too.", "Densities of states are of both spins, and are converged to about 5%, except beside narrow peaks and in dips. Those at the Fermi level are averaged over about 0.1 eV, so beside a steep edge they take in its tail.", "The rest of the states lies in shells that aren't named, such as most elements' outer s, or in no orbital, as between the atoms. Most metals' empty p shells aren't projected on, so their neighbours' counts and shares take in part of that weight.", "The d shell of Sc is wide enough to take in part of the neighbours' states, so its weight in the filled states and at the Fermi level can be too high."], "values": {"filled_shells": {"Sc 3d": {"electrons_per_atom": 1.8, "centre_eV": -2.74, "lower_mark_eV": -4.3, "upper_mark_eV": -0.8}, "Rh 4d": {"electrons_per_atom": 8.4, "centre_eV": -2.97, "lower_mark_eV": -4.1, "upper_mark_eV": -1.8}}, "states_at_the_fermi_level_per_eV_per_atom": 0.27, "mean_states_per_eV_per_atom_in_ranges_from_the_fermi_level": {"−1.5 to 0 eV": 0.37, "−0.3 to 0 eV": 0.23, "0 to 0.3 eV": 0.35, "0 to 1.5 eV": 0.78}, "shares_at_the_fermi_level_percent": {"Rh 4d": 40, "Sc 3d": 37, "the rest": 23}, "states_at_the_fermi_level_per_eV_per_atom_of_its_element": {"Sc 3d": 0.2, "Rh 4d": 0.22}}, "structure": {"cell": {"a": 3.21}, "sites": [["Sc", "1a", 0, 0, 0], ["Rh", "1b", 0.5, 0.5, 0.5]], "relaxed_in": "r²SCAN", "starting_structure": "a measured one from the Crystallography Open Database"}, "ground_state": {"method": "r²SCAN", "program": "our DFT code", "energy_above_hull_meV_per_atom": 0, "magnetic_order": "none"}, "notes_on_the_results": {"notes": ["Within 1.5 eV of the Fermi level the density of states, per eV and atom and averaged over about 0.1 eV, is highest (1.27) at the upper end of that range. Within 1.5 eV of the Fermi level it is lowest (0.22) at −0.25 eV."]}, "run_times": {"this_property": ["Our DFT code, r²SCAN single point with density of states (2 atoms, 11×11×11 k-mesh, 20×20×20 k-mesh for the density of states): 3 s on 4 vCPUs (AMD EPYC)."]}}